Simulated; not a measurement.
{"formula": "Bi2Au5F21", "space_group": "P-1", "property": "Mössbauer parameters", "of": {"nucleus": "197Au"}, "method": {"name": "r²SCAN", "program": "dft", "known_error": "Those of linear gold(I) were 11 to 38% too small, and those of square-planar gold(III) up to 1.9 mm/s off, most of all where the measured one is near zero."}, "notes": ["Spin–orbit coupling is left out, which can move the gradients at and beside Bi and Au. In our tests it moved some heavy elements' by next to nothing, and Bi's in Bi₂Se₃ by over half.", "The remaining notes are on the crystal's structure and ground state.", "Without spin–orbit coupling, the gap in r²SCAN of a compound of Pb, Bi or Po can be far wider than the real one, as it is in PbTe and Bi₂Te₃.", "With spin–orbit coupling a gap in r²SCAN is usually too narrow, so it needn't be nearer the real one than the gap without."], "caution": "The crystal's structure or ground state is in some doubt; see the notes after the results.", "structure": {"cell": {"a": 7.957, "b": 9.154, "c": 12.021, "alpha": 89.27, "beta": 87.03, "gamma": 86.69}, "sites": [["Bi", "2i", 0.169, 0.1816, -0.0022], ["Bi", "2i", 0.1851, 0.313, 0.4929], ["Au", "2i", 0.0565, 0.5083, 0.7857], ["Au", "2i", 0.0619, 0.9795, 0.7021], ["Au", "2i", 0.3088, 0.7217, 0.4035], ["Au", "2i", 0.3327, 0.7764, 0.0938], ["Au", "2i", 0.4582, 0.7499, 0.7622], ["F", "1a", 0, 0, 0], ["F", "1g", 0, 0.5, 0.5], ["F", "2i", 0.0076, 0.1387, 0.4179], ["F", "2i", 0.0787, 0.4064, 0.0915], ["F", "2i", 0.0715, 0.7208, 0.3716], ["F", "2i", 0.089, 0.116, 0.19], ["F", "2i", 0.098, 0.3855, 0.3096], ["F", "2i", 0.0996, 0.7318, 0.0721], ["F", "2i", 0.1481, 0.1051, 0.8123], ["F", "2i", 0.2049, 0.424, 0.6667], ["F", "2i", 0.2042, 0.4026, 0.885], ["F", "2i", 0.2108, 0.073, 0.5958], ["F", "2i", 0.2731, 0.7177, 0.8657], ["F", "2i", 0.3081, 0.7368, 0.6442], ["F", "2i", 0.294, 0.9206, 0.357], ["F", "2i", 0.3263, 0.9601, 0.0076], ["F", "2i", 0.3356, 0.5113, 0.4434], ["F", "2i", 0.3491, 0.6009, 0.1804], ["F", "2i", 0.3599, 0.2109, 0.3466], ["F", "2i", 0.3953, 0.238, 0.1127], ["F", "2i", 0.437, 0.1852, 0.8799], ["F", "2i", 0.4558, 0.2647, 0.5672]], "relaxed_in": "r²SCAN", "starting_structure": "a guess, made by putting other elements into another crystal's structure, and relaxing or resizing it with learned potentials"}, "values": {"sites": {"Au1": {"isomer_shift_mm_per_s": null, "quadrupole_splitting_mm_per_s": -2.76, "Vzz_1e21_V_per_m2": -25.8, "asymmetry": 0.24, "Vzz_axis": "at 89° to its shortest bond (to F)"}, "Au2": {"isomer_shift_mm_per_s": null, "quadrupole_splitting_mm_per_s": -2.86, "Vzz_1e21_V_per_m2": -26.9, "asymmetry": 0.06, "Vzz_axis": "at 88° to its shortest bond (to F)"}, "Au3": {"isomer_shift_mm_per_s": null, "quadrupole_splitting_mm_per_s": -2.79, "Vzz_1e21_V_per_m2": -26.1, "asymmetry": 0.19, "Vzz_axis": "at 90° to its shortest bond (to F)"}, "Au4": {"isomer_shift_mm_per_s": null, "quadrupole_splitting_mm_per_s": -2.27, "Vzz_1e21_V_per_m2": -21.2, "asymmetry": 0.22, "Vzz_axis": "at 88° to its shortest bond (to F)"}, "Au5": {"isomer_shift_mm_per_s": null, "quadrupole_splitting_mm_per_s": -1.59, "Vzz_1e21_V_per_m2": -15.0, "asymmetry": 0.11, "Vzz_axis": "at 89° to its shortest bond (to F)"}}}, "ground_state": {"method": "r²SCAN", "program": "dft", "energy_above_hull_meV_per_atom": 0, "magnetic_order": "none"}, "notes_on_the_results": {"notes": ["The parameters are for atoms at rest. Velocities are for the γ ray of 77.3 keV. The splitting has the sign of eQVzz, for the ground level's tabulated quadrupole moment Q of +547 mb (Stone, IAEA, INDC(NDS)-0833, 2021). A site's number counts its element's sites in the structure's order.", "At Au1 the isomer shift comes out as −1.09 mm/s.", "At Au2 the isomer shift comes out as −1.19 mm/s.", "At Au3 the isomer shift comes out as −1.00 mm/s.", "At Au4 the isomer shift comes out as −0.74 mm/s.", "At Au5 the isomer shift comes out as −0.39 mm/s.", "By Löwdin's projections in the DFT code, Au1's d orbitals hold 8.81 electrons, and dxy + dx²−y² − (dxz + dyz)/2 − dz² is −0.92, with z along the axis of Vzz; Au2's d orbitals hold 8.81 electrons, and dxy + dx²−y² − (dxz + dyz)/2 − dz² is −0.92, with z along the axis of Vzz; Au3's d orbitals hold 8.82 electrons, and dxy + dx²−y² − (dxz + dyz)/2 − dz² is −0.91, with z along the axis of Vzz. These counts move charge from anions to cations, so they compare only between sites with like neighbours, and to about 0.03 electron. A positive imbalance makes Vzz more positive, but uneven p orbitals, which aren't counted, often outweigh it.", "The isomer shift is against a source in Pt, from the density at the nucleus by a straight line that is fitted to the measured shifts of 12 sites. It misses those by nearly a fifth of their range, so the shift isn't given as a value.", "The remaining notes are on the crystal's structure and ground state.", "The ground state's band edges weren't searched for again with spin–orbit coupling, so its gap with that may be too wide."]}, "run_times": {"this_property": ["r²SCAN single point with electric field gradients (56 atoms, 48 k-points): 30 s on 16 vCPUs (Intel Xeon).", "r²SCAN single point (56 atoms, 48 k-points): 1.9 min on 16 vCPUs (Intel Xeon).", "Together these used 39 vCPU-minutes."]}}